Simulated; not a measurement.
{"formula": "Hf4AuZn3", "space_group": "Pmm2", "property": "electric field gradients and quadrupole couplings", "method": {"name": "r²SCAN", "program": "dft", "known_error": "These runs use's own PAW data, which differ from the ground state's."}, "notes": ["The gradients are for atoms at rest. Vzz is the tensor's principal value of largest size. A coupling is the size of eQVzz/h, for the isotope's tabulated quadrupole moment Q (Stone, IAEA, INDC(NDS)-0833, 2021). A site's number counts its element's sites in the structure's order.", "Spin–orbit coupling is left out, which can move the gradients at and beside Hf and Au. In our tests it moved some heavy elements' by next to nothing, and Bi's in Bi₂Se₃ by over half."], "caution": "Some of these results are doubtful; see the notes after them.", "values": {"sites": {"Hf1": {"Vzz_1e21_V_per_m2": -19.5, "asymmetry": 0.08, "isotope": "177Hf", "quadrupole_coupling_size_MHz": 1593, "highest_NQR_line_MHz": 341}, "Hf2": {"Vzz_1e21_V_per_m2": -18.3, "asymmetry": 0.19, "isotope": "177Hf", "quadrupole_coupling_size_MHz": 1489, "highest_NQR_line_MHz": 318}, "Hf3": {"Vzz_1e21_V_per_m2": -16.9, "asymmetry": 0.25, "isotope": "177Hf", "quadrupole_coupling_size_MHz": 1373, "highest_NQR_line_MHz": 292}, "Hf4": {"Vzz_1e21_V_per_m2": -10.3, "asymmetry": 0.92, "isotope": "177Hf", "quadrupole_coupling_size_MHz": 842, "highest_NQR_line_MHz": 164}, "Au": {"Vzz_1e21_V_per_m2": 40.2, "asymmetry": 0.08, "Vzz_axis": "along a", "isotope": "197Au", "quadrupole_coupling_size_MHz": 532, "highest_NQR_line_MHz": 266}, "Zn1": {"Vzz_1e21_V_per_m2": 8.59, "asymmetry": 0.17, "isotope": "67Zn", "quadrupole_coupling_size_MHz": 25.3, "highest_NQR_line_MHz": 7.55}, "Zn2": {"Vzz_1e21_V_per_m2": 6.59, "asymmetry": 0.04, "isotope": "67Zn", "quadrupole_coupling_size_MHz": 19.4, "highest_NQR_line_MHz": 5.83}, "Zn3": {"Vzz_1e21_V_per_m2": 6.36, "asymmetry": 0.07, "isotope": "67Zn", "quadrupole_coupling_size_MHz": 18.8, "highest_NQR_line_MHz": 5.62}}}, "structure": {"cell": {"a": 3.303, "b": 4.153, "c": 10.784}, "sites": [["Hf", "1a", 0, 0, 0], ["Hf", "1b", 0, 0.5, 0.3191], ["Hf", "1c", 0.5, 0, 0.4906], ["Hf", "1d", 0.5, 0.5, 0.8257], ["Au", "1a", 0, 0, 0.7265], ["Zn", "1b", 0, 0.5, 0.5805], ["Zn", "1c", 0.5, 0, 0.2266], ["Zn", "1d", 0.5, 0.5, 0.0892]], "relaxed_in": "r²SCAN", "starting_structure": "a calculated one from the Alexandria database"}, "ground_state": {"method": "r²SCAN", "program": "dft", "energy_above_hull_meV_per_atom": 52, "magnetic_order": "none"}, "notes_on_the_results": {"notes": ["By Löwdin's projections in the DFT code, Au's d orbitals hold 9.50 electrons, and dxy + dx²−y² − (dxz + dyz)/2 − dz² is −0.05, with z along the axis of Vzz. These counts move charge from anions to cations, so they compare only between sites with like neighbours, and to about 0.03 electron. A positive imbalance makes Vzz more positive, but uneven p orbitals, which aren't counted, often outweigh it.", "The gradient at Au is less sure than the known error says. Those of linear gold(I) were 11 to 38% too small, and those of square-planar gold(III) up to 1.9 mm/s off, most of all where the measured one is near zero.", "At Hf1, Hf2, Hf3, Hf4, Zn1, Zn2 and Zn3, a coarser mesh of k-points may change the gradient by up to a quarter, or by 0.04 × 10²¹ V/m² where it is small.", "Where the asymmetry is near 1, Vzz's sign and axis say little."]}, "run_times": {"this_property": ["r²SCAN single point with electric field gradients (8 atoms, 2,700 k-points): 1.8 min on 16 vCPUs (Intel Xeon).", "r²SCAN single point with electric field gradients on a coarser k-mesh as a check (8 atoms, 1,232 k-points): 50 s on 4 vCPUs (Intel Xeon).", "r²SCAN single point (8 atoms, 594 k-points): 2.0 min on 4 vCPUs (Intel Xeon).", "Together these used 40 vCPU-minutes."]}}